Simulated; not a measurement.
{"formula": "BaMgF4", "space_group": "Cmcm", "property": "lattice thermal conductivity", "of": {"temperature_K": 300}, "method": {"name": "harmonic phonons by finite displacements in r²SCAN", "program": "Our DFT code for the forces and phonopy 4.13 for the interpolation, with our own scripts for the force constants and sums", "known_error": "In our tests of r²SCAN, 11 of 136 crystals with a measured structure had an imaginary mode, and in 7 crystals whose lowest mode was at 20i to 73i cm⁻¹, VASP's lay within 9 cm⁻¹ of it."}, "notes": ["The remaining notes are on the crystal's structure and ground state.", "A real form can lie above another if it is made at high pressure or temperature. DFT can also misrank two forms, as r²SCAN puts rutile above anatase, and hcp Co above bcc.", "The gap of a halide in r²SCAN is typically 25 to 35% too narrow, by our tests."], "caution": "Some of these results are doubtful; see the notes after them.", "structure": {"cell": {"a": 4.153, "b": 14.263, "c": 5.751}, "sites": [["Ba", "4c", 0, 0.3563, 0.25], ["Mg", "4c", 0, 0.0914, 0.25], ["F", "4a", 0, 0, 0], ["F", "4c", 0, 0.5843, 0.25], ["F", "8f", 0, 0.1869, 0.0114]], "relaxed_in": "r²SCAN", "starting_structure": "a calculated one from the Materials Project"}, "values": {"conductivity_W_per_m_K": null}, "ground_state": {"method": "r²SCAN", "program": "our DFT code", "energy_above_hull_meV_per_atom": 12, "magnetic_order": "none"}, "notes_on_the_results": {"notes": ["No conductivity was calculated, since the Boltzmann equation needs every phonon to be real.", "There are imaginary modes at 6 of the 12 wavevectors that were calculated. The lowest calculated mode is 72i cm⁻¹ at Γ. It has 90% of its kinetic energy on F. F moves furthest. So the crystal would distort at 0 K, unless zero-point motion prevents it. Heat can make such a structure stable, which harmonic phonons can't show.", "The remaining notes are on the crystal's structure and ground state.", "Another structure of this formula, a measured one (COD 2104451) in space group Cmc2_1, lies 8 meV per atom below the crystal."]}, "run_times": {"this_property": ["Our DFT code, r²SCAN single point, 56 runs: from 8 s (12 atoms, 48 k-points) to 30 s (24 atoms, 24 k-points) on 4 vCPUs (AMD EPYC), summing to 21 min.", "Our DFT code, r²SCAN single point, 48 runs: from 12 s (36 atoms, 16 k-points) to 36 s (72 atoms, 8 k-points) on 16 vCPUs (AMD EPYC), summing to 18 min.", "Our DFT code, r²SCAN DFPT permittivity and Born charges with their ground state (12 atoms, 48 k-points, further k-points of its own for the field's response): 8 s on 16 vCPUs (AMD EPYC).", "phonopy, phonon spectrum and thermal properties from given force constants (12 atoms): 3 s on 4 vCPUs (AMD EPYC).", "phonopy, phonon density of states from given force constants (12 atoms): 2 s on 4 vCPUs (AMD EPYC).", "Together these used 6.1 vCPU-hours."]}}